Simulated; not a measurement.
{"formula": "BaLaPt2Zn2", "space_group": "P-3m1", "property": "surface energy and work function", "of": {"face": "(1 0 -1 0)", "termination": "Zn (out of PtZn), with Pt (out of PtZn) at 1.29 Å and BaLa at 2.58 Å beneath it as cut"}, "method": {"name": "r²SCAN on a slab", "program": "dft", "known_error": "In our r²SCAN tests, work functions were 0.2 eV too low on average and up to 0.7 (37 faces of 16 crystals), and five elements' mean surface energies within 21% of measurement; compounds' are untested."}, "notes": ["The surface stress is rough: in our test on one face of a metal, it went from 0.8 to 1.9 N/m with the mesh and the thickness.", "The cut isn't flat, but goes round some atoms.", "The slab is bare and stoichiometric. A learned potential (PET-OMat) chose its cut and starting positions, from which r²SCAN relaxed it. A reconstruction may have been missed, and no other thickness was tried.", "The values leave out spin–orbit coupling."], "values": {"surface_energy_J_per_m2": 0.96, "work_function_eV": 3.52, "tensile_surface_stress_averaged_over_directions_N_per_m": 1.2, "outer_atoms_move_out_from_slab_middle_A": {"Zn": -0.15}}, "structure": {"cell": {"a": 4.461, "c": 8.465}, "sites": [["Ba", "1a", 0, 0, 0], ["La", "1b", 0, 0, 0.5], ["Pt", "2d", "1/3", "2/3", 0.2879], ["Zn", "2d", "1/3", "2/3", 0.7275]], "relaxed_in": "r²SCAN", "starting_structure": "a calculated one from the Alexandria database", "slab": {"atoms": 24, "thickness_A": 15.5, "surface_cell": {"a": 4.46, "b": 8.46, "gamma": 90.0}}}, "ground_state": {"method": "r²SCAN", "program": "dft", "energy_above_hull_meV_per_atom": 2, "magnetic_order": "none"}, "notes_on_the_results": {"notes": ["The cut breaks 10.6 Ba–Zn (3.46 Å), 10.6 La–Zn (3.22 Å), 5.3 Ba–Pt (3.55 Å), 5.3 La–Pt (3.14 Å) and 5.3 Pt–Zn (2.58 Å) bonds per nm², for the two new faces together.", "Another cut of this face gives 0.95 J/m²."]}, "run_times": {"this_property": ["The learned potential PET-OMat, first guess at the structure, which DFT may not use (6 atoms): 8 s on 4 vCPUs (Intel Xeon).", "The learned potential PET-OMat, screening and relaxations of candidate slabs, 3 runs (at most 112 atoms): from 32 s (1 face) to 2.5 min (12 faces) on 16 vCPUs, summing to 4.0 min.", "r²SCAN relaxation in a fixed cell, 6 runs (cell with vacuum): from 26 s (12 atoms, 81 k-points, 5 steps) to 2.1 min (48 atoms, 18 k-points, 6 steps) on 16 vCPUs, summing to 7.3 min.", "r²SCAN single point, 4 runs: from 25 s (6 atoms, 1,352 k-points) to 2.0 min (6 atoms, 1,547 k-points) on 4 vCPUs (Intel Xeon), summing to 5.3 min.", "r²SCAN single point, 7 runs: from 33 s (12 atoms, 728 k-points) to 2.8 min (24 atoms, 78 k-points, cell with vacuum) on 16 vCPUs (Intel Xeon), summing to 8.4 min.", "Together these used 5.6 vCPU-hours.", "These runs were for 6 cuts of its faces together."]}}